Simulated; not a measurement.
{"formula": "V4O7", "space_group": "P-1", "property": "the gap in a hybrid made for molecules, with unscreened exchange at long range", "method": {"name": "a long-range corrected hybrid, starting from the crystal as relaxed in r²SCAN+U (U = 1 eV on V)", "program": "dft", "settings": {"hybrid": "LC-wPBE"}, "run_in": "LC-ωPBE", "as_run": ["The DFT code calculated the crystal as relaxed in r²SCAN+U, with no atom moved and in its magnetic order, in LC-ωPBE, which has no exact exchange at short range and 100% at long range, on PBE."], "in_general": "CAM-B3LYP (Yanai et al., 2004) and LC-ωPBE (Vydrov and Scuseria, 2006) lack a crystal's screening. Spin–orbit coupling and zero-point motion are left out. Allowing for those, in our tests CAM-B3LYP's gaps were 1 to 3 eV too wide in semiconductors and main-group oxides, and LC-ωPBE's 4 to 5, reaching 5 and 7 with partly filled d shells. CAM-B3LYP was within about 1 eV in alkali halides and alkaline-earth fluorides. The DFT code gives the levels and the moments. Our own scripts find the band edges, taking levels between the k-mesh's points from a like hybrid of shorter range."}, "notes": ["The DFT code calculated the crystal as relaxed in r²SCAN+U, with no atom moved and in its magnetic order, in LC-ωPBE, which has no exact exchange at short range and 100% at long range, on PBE."], "values": {"band_gap_by_LC-ωPBE_in_eV": 7.16}, "structure": {"cell": {"a": 5.553, "b": 6.854, "c": 6.966, "alpha": 63.31, "beta": 71.54, "gamma": 76.48}, "sites": [["V", "2i", 0.193, 0.0972, 0.2565], ["V", "2i", 0.1868, 0.102, 0.7542], ["V", "2i", 0.2754, 0.6319, 0.5925], ["V", "2i", 0.2776, 0.6259, 0.0893], ["O", "2i", 0.03, 0.1689, 0.0155], ["O", "2i", 0.0852, 0.4001, 0.2513], ["O", "2i", 0.1656, 0.7726, 0.302], ["O", "2i", 0.2008, 0.944, 0.5727], ["O", "2i", 0.3576, 0.3294, 0.5929], ["O", "2i", 0.4041, 0.525, 0.8496], ["O", "2i", 0.4528, 0.8902, 0.8708]], "relaxed_in": "r²SCAN+U (U = 1 eV on V)", "starting_structure": "a measured one from the Crystallography Open Database"}, "notes_on_the_results": {"notes": ["Band gap (LC-ωPBE): 7.16 eV, indirect, from the zone-boundary point k = (0, 0, 0.5) to the zone-boundary point k = (0.5, 0, 0). Both edges belong to the majority spin. The least direct gap within one spin is 7.26 eV, at the zone-boundary point k = (0, 0, 0.5). r²SCAN+U's own gap is 0.28 eV, and its least direct gap within one spin is 0.40 eV. Here k is in the reciprocal axes of the conventional cell.", "Moments in LC-ωPBE: V1 1.48 (1.43 before), V2 0.79 (0.89 before), V3 1.48 (1.43 before), V4 0.84 (0.96 before) μB, with a net moment of 6.00 μB per formula unit."]}, "run_times": {"this_calculation": ["LC-ωPBE single point (22 atoms, 36 k-points, spin-polarised): 7.8 min on 16 vCPUs (AMD EPYC).", "The DFT code, double-range-separated hybrid single point with band energies (22 atoms, 36 k-points, bands at 7 k-points, spin-polarised): 12 min on 16 vCPUs (Intel Xeon).", "Together these used 5.4 vCPU-hours."]}}